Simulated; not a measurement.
{"formula": "Cu2CdGeTe3S", "space_group": "Cm", "property": "point defect", "of": {"defect": "F on Te's site", "site": ["Te", "2a", 0.6253, 0, 0.1921]}, "method": {"name": "HSE06 supercell at one k-point, with the atoms held where r²SCAN+rVV10 left them after a search in PBEsol, and corrected for its size", "program": "VASP 6.6.1, with our DFT code for the band gap and the permittivities, and pydefect 0.10.1 for the correction", "known_error": "Twenty donors' levels were 0.13 eV from measured ones on average, but the eight deeper than 0.1 eV were 0.3 off and the worst 1.2."}, "notes": ["Only the nearest neighbours are listed, so longer bonds may be left out.", "The remaining notes are on the crystal's structure and ground state.", "The ground state's two gaps alone don't show whether spin–orbit coupling has inverted the bands.", "r²SCAN+rVV10 puts Cu's and Ag's filled d levels too high, so such a compound's gap is typically 0.6 to 1.1 eV too narrow, and can close."], "caution": "Some of these results are doubtful; see the notes after them.", "values": {"host_band_gap_eV": 0.76, "stable_charges": [1, -1], "transition_levels": [{"charges": "+1/-1", "above_valence_band_eV": 0.61, "below_conduction_band_eV": 0.14}]}, "structure": {"cell": {"a": 8.445, "b": 8.477, "c": 7.086, "beta": 125.56}, "sites": [["Cu", "4b", 0, 0.2242, 0], ["Cd", "2a", 0.4713, 0, 0.4572], ["Ge", "2a", 0.0076, 0, 0.4664], ["Te", "2a", 0.6253, 0, 0.1921], ["Te", "4b", 0.1309, 0.2377, 0.7524], ["S", "2a", 0.0962, 0, 0.2144]], "relaxed_in": "r²SCAN+rVV10", "starting_structure": "a calculated one from the Open Quantum Materials Database"}, "ground_state": {"method": "r²SCAN+rVV10", "program": "our DFT code", "energy_above_hull_meV_per_atom": 34, "magnetic_order": "none"}, "notes_on_the_results": {"notes": ["Charges from +1 to −1 were calculated, in a supercell of 48 atoms whose images lie 11.0 Å apart. There, at one mean-value k-point, away from Γ, VASP relaxed twelve defect structures with PBEsol, and then, with r²SCAN+rVV10, the best at each charge that the defect held. A relaxation stops, often at its first step in the second functional, once it is predicted to gain under 4 meV more in the first or 8 meV in the second, and that gain is counted. One that runs out of steps may have up to 50 meV left. The size correction (after Kumagai and Oba) uses a static permittivity of 12.4 to 13.9 by axis, from our DFT code's perturbation theory with r²SCAN. That functional gives this crystal a direct gap of only 0.28 eV, so the permittivity is a rough one, from a coarse k-mesh that avoids the points of high symmetry. Of two sites it is on the one that is lowest at a charge of +1, by 0.12 eV in PBEsol. Its other charges were started only there, and on another site its levels may differ.", "VASP then ran HSE06 on two of the defect's structures and on the perfect cell, with the atoms held. Those are the states that were stable in r²SCAN or might become so, and the hybrid hasn't tested any other charge. The valence-band top is the perfect cell's highest level, moved by r²SCAN's step from its k-point to the true top, and the gap of 0.8 eV is HSE06's by our DFT code. These values leave out spin–orbit coupling, which narrows the ground state's gap by 0.08 eV.", "As the Fermi level rises through the gap, the defect's charge goes from +1 to −1. (+1/−1) lies 0.61 eV above the valence-band top and 0.14 eV below the conduction-band bottom. It takes more than one electron at once (negative U), and there the charge 0 lies 0.12 eV higher by a hydrogen-like estimate.", "Counting from the valence-band top, the study from r²SCAN+rVV10's energies, in the same gap, has (+1/−1) at 0.46 eV.", "At a charge of +1, it has 1 Ge at 1.79 Å, where Te had 2 Cu at 2.60 Å, 1 Ge at 2.63 Å and 1 Cd at 2.84 Å (of which 2 Cu are now 3.61 to 3.65 Å away and 1 Cd is now 3.79 Å away), and lies 1.0 Å off the site. At a charge of −1, it has 1 Cu at 2.09 Å and 1 Cd at 2.15 Å, where Te had 2 Cu at 2.60 Å, 1 Ge at 2.63 Å and 1 Cd at 2.84 Å (of which 1 Cu is now 3.97 Å away and 1 Ge is now 2.89 Å away), and lies 1.1 Å off the site."]}, "run_times": {"this_property": ["Our DFT code, r²SCAN single point, 2 runs (8 atoms): 8 s (48 k-points) and 20 s (200 k-points) on 4 vCPUs (AMD EPYC).", "Our DFT code, r²SCAN single point with band energies (8 atoms, 120 k-points, bands at 172 k-points): 15 s on 16 vCPUs (AMD EPYC).", "Our DFT code, r²SCAN single point with band energies, 2 runs (8 atoms): 13 s (120 k-points, bands at 10 k-points) and 16 s (100 k-points, bands at 4 k-points) on 4 vCPUs.", "Our DFT code, HSE06 single point with band energies, 2 runs (8 atoms, 75 k-points): 62 s (bands at 3 k-points) and 2.4 min (bands at 5 k-points) on 16 vCPUs.", "Our DFT code, HSE06 single point (8 atoms, 75 k-points): 70 s on 16 vCPUs (AMD EPYC).", "Our DFT code, r²SCAN DFPT permittivity and Born charges with their ground state (8 atoms, 45 k-points): 10 min on 4 vCPUs (Intel Xeon 6975P-C).", "Our DFT code, r²SCAN DFPT Γ-point phonons with their ground state (8 atoms, 45 k-points): 47 min on 4 vCPUs (Intel Xeon 6975P-C).", "pydefect, finite-size charge corrections, 13 runs: 1 to 3 s each on 4 vCPUs, summing to 30 s.", "Its runs, timed or not, include those on the perfect crystal, and the semilocal search for the defect's structures."]}}